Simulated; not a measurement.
{"formula": "AuSnF6", "space_group": "P-1", "property": "magnetic ordering temperature, exchange couplings and magnons", "method": {"name": "r²SCAN+rVV10 fit to collinear orders' energies, with a classical Monte Carlo", "program": "The DFT code and UppASD 6.0.2", "known_error": "On insulators in our tests, it came within a quarter of the measured ordering temperature for 8 of 17, and was mostly too high."}, "notes": ["The couplings are from the energies of collinear orders, with the relaxed crystal held. 20 runs were made, in cells of up to 32 atoms. The k-meshes have 24 to 50 points.", "The magnons are from linear spin-wave theory without anisotropy.", "The Curie–Weiss temperature is much rougher than an ordering temperature, and can have the wrong sign where couplings compete.", "A coupling's neighbours are the number of such pairs that an atom of its first site has, on average.", "With the same couplings, quantum spins S would have mean-field and Curie–Weiss temperatures (S + 1)/S times as large as these classical ones.", "The values leave out spin–orbit coupling.", "The remaining notes are on the crystal's structure and ground state.", "Without a U, the gap in r²SCAN+rVV10 of a compound with moments on an open d shell can be several times too narrow.", "With spin–orbit coupling a gap in r²SCAN+rVV10 is usually too narrow, so it needn't be nearer the real one than the gap without.", "r²SCAN+rVV10 can choose the wrong magnetic order, or give one to a crystal that really has none."], "structure": {"cell": {"a": 5.107, "b": 4.966, "c": 5.602, "alpha": 69.22, "beta": 86.57, "gamma": 60.28}, "sites": [["Au", "1a", 0, 0, 0], ["Sn", "1f", 0.5, 0, 0.5], ["F", "2i", 0.1342, 0.129, 0.2741], ["F", "2i", 0.2233, 0.2114, 0.7306], ["F", "2i", 0.4745, 0.4145, 0.285]], "relaxed_in": "r²SCAN+rVV10", "starting_structure": "a calculated one from the Alexandria database"}, "values": {"neel_temperature_K": 8.2, "mean_field_temperature_K": 14, "curie_weiss_temperature_K": -12, "model_keeps_the_order": true, "magnon_bandwidth_meV": 8.1, "fastest_magnon_speed_km_per_s": 5.3, "slowest_magnon_speed_km_per_s": 1.0, "mean_spins_with_what_they_induce_μB": {"Au": 1.0}, "chief_couplings": [{"pair": "Au–Au", "distance_Å": 4.97, "neighbours": 2, "spins": "parallel", "J_meV": 0.04}, {"pair": "Au–Au", "distance_Å": 5.06, "neighbours": 2, "spins": "opposed", "J_meV": -0.07}, {"pair": "Au–Au", "distance_Å": 5.11, "neighbours": 2, "spins": "opposed", "J_meV": -0.36}, {"pair": "Au–Au", "distance_Å": 5.6, "neighbours": 2, "spins": "opposed", "J_meV": -1.37}, {"pair": "Au–Au", "distance_Å": 6.03, "neighbours": 2, "spins": "opposed", "J_meV": 0.08}, {"pair": "Au–Au", "distance_Å": 6.38, "neighbours": 2, "spins": "parallel", "J_meV": 0.12}, {"pair": "Au–Au", "distance_Å": 7.35, "neighbours": 2, "spins": "parallel", "J_meV": -0.02}]}, "ground_state": {"method": "r²SCAN+rVV10", "program": "dft", "energy_above_hull_meV_per_atom": 29, "magnetic_order": "antiferromagnetic"}, "notes_on_the_results": {"notes": ["They are fitted to E = −Σ J e·e over pairs of unit vectors, so a positive J favours parallel spins. There are 7 couplings, out to 7.4 Å, which take in those of longer bonds. The fit misses the energies by 0.00 meV per spin, where those energies span 3.8 meV per spin.", "All of one atom's couplings add up to: Au +3.73 meV. In such a sum each counts as positive where it favours this order. In the model, parallel spins lie 3.4 meV per spin above this order, with the structure held.", "In the model this order is stable against every small turn, so no spiral, canting or other order lies lower."]}, "run_times": {"this_property": ["r²SCAN+rVV10 single point, 20 runs (spin-polarised): from 7 s (16 atoms, 45 k-points) to 20 s (32 atoms, 24 k-points) on 16 vCPUs (AMD EPYC), summing to 3.4 min.", "UppASD, classical Heisenberg Monte Carlo temperature scan with the model's ground state and spin waves (2 spins and 14 couplings per cell, supercells of some thousands of spins): 15 s on 16 vCPUs (Intel Xeon).", "Together these used 59 vCPU-minutes."]}}